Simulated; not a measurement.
{"formula": "MgZnMnSiO6", "space_group": "Cmce", "property": "magnetic ground state among collinear orders", "method": {"name": "r²SCAN+U (U = 1.7 eV on Mn)", "program": "dft", "known_error": "On oxides and halides with a U in our tests, it told rightly whether a magnet has a net moment or is an antiferromagnet in 158 of 184, missed measured ordered moments by 0.3 μB on average, and gave an order to 10 of 11 that really have none. Its competing phases and elements may have used any of our builds. Put on one zero, their energies agreed within 0.13 meV per atom in nine of ten, but about one magnetic run in fifty ended in another state."}, "notes": ["The moments are spins alone, and a site's is that within a sphere whose radius is about 0.4 of its atom's shortest bond.", "A label such as O1 counts that element's sites, in the structure's order.", "In our tests on oxides, the gap in r²SCAN with a U missed measured ones by 0.5 eV on average, and was about as often too wide as too narrow."], "caution": "Some of these results are doubtful; see the notes after them.", "structure": {"cell": {"a": 5.898, "b": 8.234, "c": 17.515}, "sites": [["Mg", "8c", 0.25, 0.25, 0], ["Zn", "8e", 0.25, 0.1148, 0.25], ["Mn", "8f", 0, 0.0142, 0.5839], ["Si", "8f", 0, 0.1312, 0.8469], ["O", "8d", 0.2938, 0, 0], ["O", "8f", 0, 0.2244, 0.5767], ["O", "8f", 0, 0.2438, 0.4191], ["O", "8f", 0, 0.2585, 0.2698], ["O", "16g", 0.2302, 0.0166, 0.8445]], "relaxed_in": "r²SCAN+U (U = 1.7 eV on Mn)", "starting_structure": "a calculated one from the Materials Project"}, "values": {"magnetic_order": "ferromagnetic", "kind_of_order_is_decided_in_this_method": false, "net_moment_μB_per_formula_unit": 3.0, "magnetisation_T": 0.33, "site_moments_μB": {"Mn": 2.51, "O1": -0.12, "O2": 0.05}, "list_of_orders": [{"order": "spins opposed in none of the Mn–Mn pairs at 2.95 Å, half at 5.06 Å and half at 6.52 Å", "energy_meV_per_magnetic_atom": -0.6}, {"order": "spins opposed in none of the Mn–Mn pairs at 2.95 Å, all at 5.06 Å and none at 6.52 Å", "energy_meV_per_magnetic_atom": -0.4}, {"order": "spins opposed in none of the Mn–Mn pairs at 2.95 Å, all at 5.06 Å and all at 6.52 Å", "energy_meV_per_magnetic_atom": -0.3}, {"order": "parallel spins", "energy_meV_per_magnetic_atom": 0}, {"order": "spins opposed in all of the Mn–Mn pairs at 2.95 Å, none at 5.06 Å and none at 6.52 Å", "energy_meV_per_magnetic_atom": 5.6}]}, "ground_state": {"method": "r²SCAN+U", "program": "dft", "energy_above_hull_meV_per_atom": 100}, "notes_on_the_results": {"notes": ["By their coarse meshes of k-points, the list's energies can be several meV off.", "The magnetic order is undecided, since the lowest states are too close to rank with confidence. One of them has opposed spins and no net moment, and the values are for another.", "No state is clearly lower than this one, of those found from 13 collinear starts. The list's distances and energies, per Mn, are from rougher runs with fewer k-points, on the structure relaxed from parallel spins. With the full k-points, and relaxed only where that promised a gain, the best other state lies 0.6 meV per Mn lower. That is so slight that parallel spins are shown by convention. The gap depends on the order: in r²SCAN+U and on the same k-points, another state, with opposed spins and no net moment, has a gap that is 0.27 eV wider. The list leaves out further states, from +0.1 up."]}}